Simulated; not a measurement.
{"formula": "C11H13NO3S", "space_group": "P-1", "property": "relaxed structure and formation energy", "method": {"name": "r²SCAN+rVV10", "program": "dft", "known_error": "On molecular and organic crystals with hydrogen in our tests, none with a Hubbard U, it put 14 formation energies 0.1 eV per atom below their measured enthalpies, and made volumes 5% too small, on average. Its competing phases and elements may have used any of our builds. Put on one zero, their energies agreed within 0.13 meV per atom in nine of ten, but about one magnetic run in fifty ended in another state."}, "notes": ["The hull is built from a list of measured and predicted phases of these elements, in the same method. Most of those were relaxed by a learned potential and then loosely by DFT, which in a few left the potential's cell as it was.", "The formation energy leaves out zero-point energy, which matters with so much hydrogen.", "The cohesive energy is relative to free atoms, and not to free molecules.", "An organic compound can lie far above the hull and still keep, since its bonds change only over high barriers.", "The groups are judged by their atoms' distances, and leave out bonds to metals.", "A label such as C1 counts that element's sites, in the structure's order.", "The formation energy is relative to graphite, H₂ molecules, O₂ molecules, N₂ molecules and orthorhombic S₈.", "Our list of phases has no other structure of this formula, so none was compared.", "In a crystal of molecules, the gap in r²SCAN+rVV10 was typically 35 to 45% narrower than by G₀W₀ in our tests."], "values": {"formation_energy_eV_per_atom": -0.23, "energy_above_hull_meV_per_atom": 207, "cohesive_energy_eV_per_atom": 4.77, "band_gap_eV": 2.79, "gap_is_direct": false, "least_direct_gap_eV": 2.8, "density_g_per_cm3": 1.55, "volume_Å3_per_atom": 8.84, "magnetic_order": "none", "covalent_groups_of_non_metals_per_formula_unit": {"C11H13NO3S": 1}, "dimensions_of_bonding": 0, "is_polar": false, "nearest_neighbours_Å": {"C–H": 1.08, "C–O": 1.22, "C–C": 1.38, "C–N": 1.41, "O–S": 1.44}, "neighbours": {"C1": "3 H at 1.09 Å and 1 C at 1.52 Å", "C2": "2 H at 1.09 Å (106° apart) and 2 C at 1.52 Å (C–C–C 113°)", "C3, C4, C5 and C6": "1 H at 1.08 Å and 2 C at 1.38 to 1.40 Å (C–C–C 119 to 121°)", "C7": "3 C (1 at 1.40, 1 at 1.42 and 1 at 1.46 Å)", "C8": "2 C at 1.40 and 1.42 Å and 1 N at 1.41 Å", "C9": "1 O at 1.22 Å and 2 C at 1.46 and 1.52 Å", "C10": "2 H at 1.09 Å (110° apart), 1 C at 1.52 Å and 1 S at 1.76 Å (C–C–S 113°)", "C11": "2 H at 1.09 Å (107° apart), 1 N at 1.48 Å and 1 C at 1.52 Å (N–C–C 112°)", "H1, H2, H3, H4, H5, H6, H7, H8, H9, H10, H11, H12 and H13": "1 C at 1.08 to 1.09 Å", "O1": "1 C at 1.22 Å", "O2 and O3": "1 S at 1.44 Å", "N": "2 C at 1.41 and 1.48 Å (120° apart) and 1 S at 1.66 Å", "S": "2 O at 1.44 Å (118° apart), 1 N at 1.66 Å and 1 C at 1.76 Å"}, "lowest_mixture_of_other_formulas": [{"formula": "C", "share_of_atoms": 0.353}, {"formula": "H2O", "space_group": "R-3", "share_of_atoms": 0.31, "formation_energy_eV_per_atom": -1.067, "structure_is_from": "the Materials Project"}, {"formula": "(NH4)2S", "space_group": "Fm-3m", "share_of_atoms": 0.142, "formation_energy_eV_per_atom": -0.377, "structure_is_from": "OQMD"}, {"formula": "CH4", "space_group": "I-43m", "share_of_atoms": 0.129, "formation_energy_eV_per_atom": -0.258, "structure_is_from": "the Materials Project"}, {"formula": "(NH4)2S5", "space_group": "P2_1/c", "share_of_atoms": 0.065, "formation_energy_eV_per_atom": -0.3, "structure_is_from": "the Materials Project"}], "energy_above_that_mixture_meV_per_atom": 207}, "structure": {"cell": {"a": 7.654, "b": 8.007, "c": 9.429, "alpha": 87.5, "beta": 84.93, "gamma": 63.02}, "sites": [["C", "2i", 0.0511, 0.1926, 0.0558], ["C", "2i", 0.1303, 0.0693, 0.1851], ["C", "2i", 0.1954, 0.3463, 0.7082], ["C", "2i", 0.196, 0.1872, 0.653], ["C", "2i", 0.229, 0.4685, 0.6156], ["C", "2i", 0.2362, 0.1471, 0.5089], ["C", "2i", 0.2667, 0.4338, 0.4689], ["C", "2i", 0.2763, 0.2675, 0.4143], ["C", "2i", 0.2914, 0.5768, 0.3796], ["C", "2i", 0.3216, 0.5469, 0.2194], ["C", "2i", 0.3316, 0.0464, 0.216], ["H", "2i", 0.0414, 0.3317, 0.0692], ["H", "2i", 0.0271, 0.1237, 0.2791], ["H", "2i", 0.0952, 0.7902, 0.9607], ["H", "2i", 0.1489, 0.1296, 0.9608], ["H", "2i", 0.1452, 0.9295, 0.1669], ["H", "2i", 0.1688, 0.0886, 0.7224], ["H", "2i", 0.1722, 0.3722, 0.8217], ["H", "2i", 0.1783, 0.5991, 0.1756], ["H", "2i", 0.2288, 0.5944, 0.6532], ["H", "2i", 0.237, 0.0208, 0.4721], ["H", "2i", 0.4002, 0.9352, 0.2934], ["H", "2i", 0.4032, 0.6182, 0.1686], ["H", "2i", 0.4291, 0.0079, 0.1189], ["O", "2i", 0.2812, 0.7208, 0.426], ["O", "2i", 0.352, 0.7618, 0.7778], ["O", "2i", 0.4391, 0.2842, 0.0249], ["N", "2i", 0.3203, 0.2228, 0.2687], ["S", "2i", 0.4542, 0.3092, 0.173]], "relaxed_in": "r²SCAN+rVV10", "before_relaxation": {"source": "a measured one from the Crystallography Open Database", "space_group": "P-1", "cell": {"a": 7.945, "b": 8.07, "c": 9.627, "alpha": 87.47, "beta": 84.1, "gamma": 64.45}, "sites": [["C", "2i", 0.0384, 0.2133, 0.0651], ["C", "2i", 0.1214, 0.0854, 0.1846], ["C", "2i", 0.2129, 0.3344, 0.6939], ["C", "2i", 0.2161, 0.177, 0.6406], ["C", "2i", 0.2372, 0.4602, 0.6033], ["C", "2i", 0.2496, 0.1412, 0.4995], ["C", "2i", 0.2691, 0.4294, 0.4599], ["C", "2i", 0.2802, 0.2653, 0.4062], ["C", "2i", 0.2874, 0.5749, 0.3706], ["C", "2i", 0.3163, 0.5469, 0.2145], ["C", "2i", 0.3171, 0.0585, 0.2054], ["H", "2i", 0.0339, 0.3315, 0.0821], ["H", "2i", 0.0411, 0.1345, 0.2699], ["H", "2i", 0.086, 0.7742, 0.9425], ["H", "2i", 0.1149, 0.1637, 0.9797], ["H", "2i", 0.1236, 0.9669, 0.1673], ["H", "2i", 0.1951, 0.0935, 0.7012], ["H", "2i", 0.1947, 0.3549, 0.7898], ["H", "2i", 0.1953, 0.5924, 0.1773], ["H", "2i", 0.2322, 0.5679, 0.6384], ["H", "2i", 0.2519, 0.0338, 0.4661], ["H", "2i", 0.3717, 0.9575, 0.2696], ["H", "2i", 0.3812, 0.6171, 0.1723], ["H", "2i", 0.3936, 0.0264, 0.1168], ["O", "2i", 0.2757, 0.7166, 0.4166], ["O", "2i", 0.3746, 0.7454, 0.7801], ["O", "2i", 0.4391, 0.2879, 0.0252], ["N", "2i", 0.3183, 0.2261, 0.2612], ["S", "2i", 0.4465, 0.3147, 0.1698]]}}, "measured": ["Measured at an unlisted temperature: a = 7.945 Å, b = 8.070 Å, c = 9.627 Å, α = 87.47°, β = 84.10° and γ = 64.45° (Khan et al., Acta Crystallographica E, 2010; COD 2227251). The relaxed volume is 7.4% smaller. In the measured cell, the relaxed fractional coordinates put every atom but H within 0.19 Å of its measured place, and every H within 0.35 Å. A measured place of H is often rough, above all where it was found with X-rays, which hardly see H and put it too near the atom that it is bonded to."], "notes_on_the_results": {"notes": ["DFT reaches this structure both by itself and after a learned potential has taken the relaxation's first steps. No distortion of lower symmetry was looked for, except any that an order of spins or orbitals brings, so the crystal may be unstable against one.", "Its volume ends 7% smaller than in the measured structure from which it began. The calculation leaves out thermal and zero-point expansion.", "The strongest bonds, judged by their lengths, form separate C₁₁H₁₃O₃NS groups, and the shortest contact between those is H–H at 2.27 Å. Between atoms other than H it is C–O at 3.21 Å.", "No moments survive from a start with parallel spins.", "The band gap is indirect, from the zone-boundary point k = (0, 0, 0.5) to the zone-boundary point k = (0.5, 0, 0.5). The least direct gap lies at the zone-boundary point k = (0.5, 0, 0.5). Here k is in the reciprocal axes of the conventional cell."]}, "run_times": {"relaxation_and_ground_state": ["The learned potential PET-MAD, first guess at the structure, which DFT may not use (58 atoms): 35 s on 4 vCPUs (AMD EPYC).", "r²SCAN+rVV10 single point, 2 runs (58 atoms, 3×3×3 k-mesh, spin-polarised): 10 to 13 s each on 16 vCPUs (AMD EPYC).", "r²SCAN+rVV10 relaxation, 4 runs (58 atoms): from 14 s (3×3×3 k-mesh, 2 steps) to 40 s (3×3×3 k-mesh, 15 steps) on 16 vCPUs (AMD EPYC), summing to 88 s.", "r²SCAN+rVV10 single point with band energies, 2 runs (58 atoms, 3×3×3 k-mesh): 14 s (bands at 30 k-points) and 35 s (bands at 107 k-points) on 16 vCPUs (AMD EPYC).", "Together these used 45 vCPU-minutes."]}}